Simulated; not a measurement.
{"formula": "Na6CdCl8", "space_group": "Fm-3m", "property": "electric field gradients and quadrupole couplings", "method": {"name": "r²SCAN", "program": "dft", "known_error": "In our tests on 74 crystals, 83 quadrupole couplings of various elements lay typically 10% from the measured ones, and within 25% four times in five, though small ones can be far off."}, "notes": ["The gradients are for atoms at rest. Vzz is the tensor's principal value of largest size. A coupling is the size of eQVzz/h, for the isotope's tabulated quadrupole moment Q (Stone, IAEA, INDC(NDS)-0833, 2021). A site's number counts its element's sites in the structure's order.", "The remaining notes are on the crystal's structure and ground state.", "The gap of a halide in r²SCAN is typically 25 to 35% too narrow, by our tests."], "structure": {"cell": {"a": 11.217}, "sites": [["Na", "24d", 0, 0.25, 0.25], ["Cd", "4a", 0, 0, 0], ["Cl", "8c", 0.25, 0.25, 0.25], ["Cl", "24e", 0.2361, 0, 0]], "relaxed_in": "r²SCAN", "starting_structure": "a calculated one from the Materials Project"}, "values": {"sites": {"Na": {"Vzz_1e21_V_per_m2": 0.138, "asymmetry": 0.47, "isotope": "23Na", "quadrupole_coupling_size_MHz": 0.347, "highest_NQR_line_MHz": 0.18}, "Cd": {"Vzz_1e21_V_per_m2": 0.0}, "Cl1": {"Vzz_1e21_V_per_m2": 0.0}, "Cl2": {"Vzz_1e21_V_per_m2": 4.05, "asymmetry": 0.0, "Vzz_axis": "along ⟨100⟩ (towards a neighbouring Cd)", "isotope": "35Cl", "quadrupole_coupling_size_MHz": 7.99, "highest_NQR_line_MHz": 4.0}}}, "ground_state": {"method": "r²SCAN", "program": "dft", "energy_above_hull_meV_per_atom": 0, "magnetic_order": "none"}, "notes_on_the_results": {"notes": ["By Löwdin's projections, Cl2's p orbital along the axis of Vzz holds 1.88 electrons, and the two across it 1.93 each on average. These counts move charge from anions to cations, so they compare only between sites with like neighbours, and to about 0.03 electron. In our tests an imbalance of under 0.2 electron followed the gradient poorly."]}, "run_times": {"this_property": ["r²SCAN single point with electric field gradients (15 atoms, 5×5×5 k-mesh): 6 s on 4 vCPUs (AMD EPYC).", "r²SCAN single point (15 atoms, 5×5×5 k-mesh): 10 s on 4 vCPUs (AMD EPYC).", "Together these used 64 vCPU-seconds."]}}